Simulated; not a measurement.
{"formula": "Au3VTe4", "space_group": "P-43m", "property": "electric field gradients and quadrupole couplings", "method": {"name": "r²SCAN+rVV10", "program": "dft", "known_error": "These runs use's own PAW data, which differ from the ground state's."}, "notes": ["The gradients are for atoms at rest. Vzz is the tensor's principal value of largest size. A coupling is the size of eQVzz/h, for the isotope's tabulated quadrupole moment Q (Stone, IAEA, INDC(NDS)-0833, 2021).", "Spin–orbit coupling is left out, which can move the gradients at and beside Au and Te. In our tests it moved some heavy elements' by next to nothing, and Bi's in Bi₂Se₃ by over half.", "The remaining notes are on the crystal's structure and ground state.", "Without spin–orbit coupling, a narrow gap in r²SCAN+rVV10 of a compound of Sb, Te, Hg or Tl can be too wide as well as too narrow."], "values": {"sites": {"Au": {"Vzz_1e21_V_per_m2": -9.65, "asymmetry": 0.0, "Vzz_axis": "along ⟨100⟩", "isotope": "197Au", "quadrupole_coupling_size_MHz": 128, "highest_NQR_line_MHz": 63.8}, "V": {"Vzz_1e21_V_per_m2": 0.0}, "Te": {"Vzz_1e21_V_per_m2": -10.8, "asymmetry": 0.0}}}, "structure": {"cell": {"a": 6.176}, "sites": [["Au", "3c", 0, 0.5, 0.5], ["V", "1b", 0.5, 0.5, 0.5], ["Te", "4e", 0.2516, 0.2516, 0.2516]], "relaxed_in": "r²SCAN+rVV10", "starting_structure": "a guess, made by putting other elements into another crystal's structure, and relaxing or resizing it with learned potentials"}, "ground_state": {"method": "r²SCAN+rVV10", "program": "dft", "energy_above_hull_meV_per_atom": 104, "magnetic_order": "none"}, "notes_on_the_results": {"notes": ["Among the atoms of Au, Vzz lies along 3 different directions.", "By Löwdin's projections in the DFT code, Au's d orbitals hold 9.70 electrons, and dxy + dx²−y² − (dxz + dyz)/2 − dz² is +0.01, with z along the axis of Vzz. These counts move charge from anions to cations, so they compare only between sites with like neighbours, and to about 0.03 electron. A positive imbalance makes Vzz more positive, but uneven p orbitals, which aren't counted, often outweigh it.", "The gradient at Au is less sure than the known error says. Those of linear gold(I) were 11 to 38% too small, and those of square-planar gold(III) up to 1.9 mm/s off, most of all where the measured one is near zero."]}, "run_times": {"this_property": ["r²SCAN+rVV10 single point with electric field gradients (8 atoms, 256 k-points): 30 s on 4 vCPUs (Intel Xeon).", "r²SCAN+rVV10 single point (8 atoms, 256 k-points): 20 s on 4 vCPUs (AMD EPYC).", "Together these used 3.3 vCPU-minutes."]}}